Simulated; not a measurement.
{"formula": "SrAs", "space_group": "P-62m", "property": "point defect", "of": {"defect": "interstitial H"}, "method": {"name": "r²SCAN+rVV10 supercell at one k-point, searched from several starting structures in PBEsol, corrected for its size, and set against HSE06's band edges", "program": "VASP 6.6.1, with our DFT code for the band edges and the permittivity, and pydefect 0.10.1 for the correction", "known_error": "Hydrogen's levels were 0.07 eV from measured ones on average in eight semiconductors; formation energies were 0.5 eV off for Schottky and Frenkel pairs, nearly all in halides, and a like calculation of neutral oxygen vacancies was 0.8 eV off."}, "notes": ["Charges from +1 to −1 were calculated, in a supercell of 48 atoms whose images lie 10.3 Å apart. There, at one mean-value k-point, away from Γ, VASP relaxed 13 defect structures with PBEsol, and then, with r²SCAN+rVV10, the best at each charge that the defect held. A relaxation stops, often at its first step in the second functional, once it is predicted to gain under 4 meV more in the first or 8 meV in the second, and that gain is counted. One that runs out of steps may have up to 50 meV left. The size correction (after Kumagai and Oba) uses a static permittivity of 9.4 to 15.6 by axis.", "H₂ is taken as no richer than at 1000 K and 1 bar, and all else is at 0 K.", "Only its likeliest places were calculated, so a lower one may have been missed. Only the nearest neighbours are listed, so longer bonds may be left out."], "caution": "Some of these results are doubtful; see the notes after them.", "structure": {"cell": {"a": 8.268, "c": 6.188}, "sites": [["Sr", "3f", 0.3116, 0, 0], ["Sr", "3g", 0.646, 0, 0.5], ["As", "2e", 0, 0, 0.298], ["As", "4h", "1/3", "2/3", 0.2076]], "relaxed_in": "r²SCAN+rVV10", "starting_structure": "a calculated one from the Materials Project"}, "values": {"host_band_gap_eV": 0.65, "stable_charges": [0, -1], "further_charges_may_be_stable": true, "transition_levels": [{"charges": "0/-1", "above_valence_band_eV": null, "below_conduction_band_eV": null}], "formation_energy_with_fermi_level_at_valence_band_top_eV": {"+1": 0.95, "0": null, "-1": 0.95}, "formation_energy_with_fermi_level_in_mid_gap_eV": 0.62, "growth_for_these_energies": {"favours_the_defect": "most", "chemical_potentials_from_elements_at_0_K_eV": {"H": -0.71}, "in_equilibrium_with": ["H₂ gas at 1000 K and 1 bar"]}}, "ground_state": {"method": "r²SCAN+rVV10", "program": "our DFT code", "energy_above_hull_meV_per_atom": 0, "magnetic_order": "none"}, "notes_on_the_results": {"notes": ["Aligned by the mean electrostatic potential, HSE06's valence-band top lies 0.21 eV below r²SCAN+rVV10's, and its conduction-band bottom 0.15 eV above r²SCAN+rVV10's, whose gap is 0.30 eV with the supercell's settings. Unless it is said below, a deep level stays put while those edges move, so its depth changes by that edge's shift.", "The level (0/−1) isn't settled: at a charge of 0, not every starting structure settled in the search for a distortion that traps its hole. It isn't known whether the defect can turn positive.", "At a charge of −1, it has 2 As at 1.79 Å.", "At a charge of +1 it or the atoms near it can rearrange, but the best such structure that was found misses being stable by 0.07 eV where it comes nearest: it has 1 As at 1.59 Å.", "These further numbers aren't settled. A state at a charge of 0 isn't counted, since a carrier might trap itself more deeply. If it is counted, then by r²SCAN+rVV10's own states, at +1, 0 and −1, (0/−1) lies 0.08 eV inside the valence band. A carrier in a wide orbital is counted from its band edge there, and moves with it from r²SCAN to HSE06. The energy of so spread a hole depends on the cell. At its one k-point, the perfect crystal's highest filled level lies 0.24 eV below the valence-band top.", "These numbers aren't settled, and are only for information. With the Fermi level at the valence-band top, the formation energy came out at 0.89 eV or less at a charge of 0. A bound isn't a run's energy, but that of the next charge with a weakly bound carrier added.", "The remaining notes are on the crystal's structure and ground state.", "In r²SCAN+rVV10, a gap as narrow as this crystal's is often half the real one, or less."]}, "run_times": {"this_property": ["Our DFT code, r²SCAN single point, 2 runs (12 atoms): 14 s (36 k-points) and 22 s (150 k-points) on 4 vCPUs (AMD EPYC).", "Our DFT code, r²SCAN single point with band energies (12 atoms, 80 k-points, bands at 64 k-points): 15 s on 16 vCPUs (AMD EPYC).", "Our DFT code, r²SCAN single point with band energies, 3 runs (12 atoms, 80 k-points): from 16 s (bands at 6 k-points) to 21 s (bands at 12 k-points) on 4 vCPUs (AMD EPYC), summing to 54 s.", "Our DFT code, HSE06 single point with band energies (12 atoms, 80 k-points, bands at 1 k-point): 72 s on 16 vCPUs (AMD EPYC).", "Our DFT code, r²SCAN DFPT Γ-point phonons, permittivity and Born charges with their ground state (12 atoms, 80 k-points, 252-point k-mesh for the density and further k-points of its own for the field's response): 2.8 min on 16 vCPUs (AMD EPYC).", "pydefect, finite-size charge corrections, 16 runs: 2 to 5 s each on 4 vCPUs, summing to 39 s.", "Its runs, timed or not, include those on the perfect crystal, and any on an element, but not those behind its hull of competing phases."]}}